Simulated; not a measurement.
{"formula": "AgZn2GaSe4", "space_group": "I-42m", "property": "barrier to an ion's migration", "of": {"ion": "Ag", "charge": 1, "mechanism": "interstitial", "path": "the easiest"}, "method": {"name": "r²SCAN in a supercell, on paths from nudged elastic bands in the learned potential PET-MAD", "program": "The DFT code, with UPET 0.3.1 and ASE 3.30 for the paths", "known_error": "For insulators' own interstitials we have compared only four barriers with measurements, and plain r²SCAN was 0.2 to 0.4 eV too low for F in three fluorites, and 0.06 for Ag in AgBr."}, "notes": ["The barrier is the least energy, above the lowest form of one isolated interstitial, at which the hops that were found join into an endless path. The energy to make the interstitial, its binding to other defects, and zero-point motion are left out.", "The supercell has 64 atoms and repeats every 11.6 Å, with the crystal's lattice held. The interstitial is made by adding Ag⁺, against a uniform background charge, so no polaron goes with it.", "The potential's own figures, the hops' lengths, the neighbours at the saddle and the size corrections come from structures that the learned potential PET-MAD relaxed and DFT didn't. The potential was trained on r²SCAN, and has no notion of charge.", "Each energy has its own size correction, for the strain between the defect and its periodic copies, which the potential finds in a cell of 320 atoms.", "The limiting hop is that of DFT's path, and needn't be the one that sets the potential's own barrier.", "The search follows a limited number of forms and hops, and can miss a lower path.", "Fixed settings of the search for hops, unless a run says otherwise: BFGS relaxes the defect's forms to 0.015 eV/Å or for 150 steps, whichever comes first. Each hop is first relaxed halfway along, in up to 5 of the roomiest ways past the atoms in between. Only hops that may bear on a barrier, and a few more, get a band, by one of those ways. Another way gets one only if its middle lies below that band's top, so a lower way can be missed. A band starts with 5 to 9 images between its ends, and has springs of 1 eV/Å² and the improved tangent. FIRE moves it to 0.3 eV/Å or for 25 steps, and then, with its top image climbing and looser limits for the others, to 0.04 eV/Å or for 80 steps. A band that passes a resting place is split there. A top image that hasn't settled is then moved on its own, by BFGS. A hop is given up if its ends relax to other places, if over 0.12 eV/Å is left on its top image, or if an atom jumps over 2.2 Å between images. In a larger cell BFGS relaxes each form and saddle to 0.01 eV/Å or for 110 steps, with a saddle kept from moving along its unstable mode, or along its band if none is found. It counts as lost there if its fastest atom's distance to one of its 4 nearest neighbours changes by over 0.3 Å. Any band still running 120 minutes into the search is stopped, and so is any relaxation at 180 minutes.", "Fixed settings of the denser bands in PET-MAD: up to 12 hops that still have no saddle, and may decide the easiest path or the barrier that was asked for, get such bands from two starts, and keep the lower. Those have 7 to 35 images between their ends, whatever number the run has set, and springs of 5 eV/Å². FIRE moves them whole for up to 250 steps, and only then do their top images climb, by BFGS. They are given up 220 minutes into the search, and in this potential the search's other two limits on time are 180 minutes longer than usual.", "Fixed settings of DFT's correction of a hop: it takes up to 10 quasi-Newton steps, which start from the potential's force constants and move no atom over 0.2 Å. They end once the next is predicted to change the energy by under 0.02 eV, or 0.06 after the last that is allowed, and that change is added. A saddle whose first forces reach 0.15 eV/Å (rms) is also tested by a step off it, if any step is left.", "The remaining notes are on the crystal's structure and ground state.", "r²SCAN puts Cu's and Ag's filled d levels too high, so such a compound's gap is typically 0.6 to 1.1 eV too narrow, and can close."], "caution": "Some of these results are doubtful; see the notes after them.", "structure": {"cell": {"a": 5.823, "c": 11.212}, "sites": [["Ag", "2a", 0, 0, 0], ["Zn", "4d", 0, 0.5, 0.25], ["Ga", "2b", 0, 0, 0.5], ["Se", "8i", 0.2346, 0.2346, 0.3707]], "relaxed_in": "r²SCAN", "starting_structure": "a calculated one from the Materials Project"}, "values": {"barrier_eV": 0.2, "path_crosses_the_crystal": "in the ab plane", "hops_calculated_in_DFT": [{"between": "form B and form A", "atoms_move_by_Å": [2.9, 2.34], "saddle_above_the_lowest_form_eV": 0.2}, {"between": "form B and form A", "length_Å": 2.52, "saddle_above_the_lowest_form_eV": 0.21}, {"between": "form A and form C", "atoms_move_by_Å": [2.42, 1.4], "saddle_above_the_lowest_form_eV": 0.24}], "energy_above_the_lowest_form_eV": {"form B": 0.0, "form A": 0.03, "form C": 0.1, "form D": 0.11}, "neighbours_of_the_ion_that_moves_farthest": {"at_the_limiting_saddle": "2 Se at 2.43 to 2.48 Å and 2 Zn at 3.08 to 3.20 Å", "nearest_other_atom_there": "Ag at 2.70 Å", "nearest_Se_there_had_they_not_moved": "2.07 to 2.18 Å", "nearest_Se_when_it_is_on_its_lattice_site": "4 at 2.62 Å"}, "size_correction_in_the_barrier_eV": 0.0, "by_the_learned_potential_alone": {"barrier_eV": 0.19, "energies_along_the_limiting_hop_without_size_correction_eV": [0.05, 0.13, 0.18, 0.21, 0.2, 0.1, 0.0], "limiting_hop_bows_by_Å": 0.0}}, "ground_state": {"method": "r²SCAN", "program": "dft", "energy_above_hull_meV_per_atom": 9, "magnetic_order": "none"}, "notes_on_the_results": {"notes": ["As the potential relaxes it, without DFT, the interstitial can rest in several forms. Form A is at (0.00, 0.50, 0.50), with 4 Se at 2.66 Å, 2 Zn at 2.89 Å, 2 Ga at 3.04 Å and 2 Ag at 2.85 Å. Form B, which is 0.04 eV higher, is at (0.22, 0.22, 0.13), with 2 Zn at 2.66 Å, 6 Se at 2.79 to 3.02 Å, 1 Ga at 2.82 Å and 1 Ag at 2.66 Å. Form C, which is 0.12 eV higher, is a pair of Ag atoms 2.71 Å apart, in place of one on a site of Ag. Form D, which is 0.14 eV higher, is at (0.50, 0.50, 0.27), with 4 Se at 2.60 to 2.66 Å, 4 Zn at 2.97 to 3.01 Å, 1 Ga at 3.18 Å and 1 Ag at 2.72 Å.", "The potential's figures are counted from its own lowest form, which it puts 0.04 eV below the one that is lowest in r²SCAN.", "For the lowest interstitial, the limiting saddle, the other forms and the other saddles, DFT's energy is that of a structure which the potential relaxed and DFT didn't, since DFT's forces on it were already small.", "On the potential's interstitial and saddle, r²SCAN found forces of 0.04 eV/Å (rms), for which the change from relaxing, under 0.02 eV, was only estimated.", "Of 18 candidate hops, the potential has a finished band for 11. The search dropped 4 of the 18 beforehand, for lying over about 5 eV halfway or for sliding to another resting place. With no correction for the cell's size, it has the limiting hop's top at 0.21 eV. The lowest hops that this calculation left to the potential are one from form B to form B, in which 2 atoms move together, by 2.34 and 2.34 Å, with its top at 0.16 eV; one from form B to form D, in which 2 atoms move together, by 2.55 and 2.34 Å, at 0.17 eV; one from form B to form D, of 2.17 Å, at 0.18 eV. Those with no finished band include one from form B to form C, of 1.40 Å, whose roughly relaxed middle lies at 0.08 eV (though its saddle is probably over 0.11).", "Joining hops into one network in all three directions takes 0.45 eV, by a calculation that rests partly on structures which only the potential relaxed.", "In the supercell the potential has 0.19 eV for the saddle that limits its own easiest path, and on the same structures, with no atom moved, a second potential, PET-OMat, has 0.20 eV.", "The remaining notes are on the crystal's structure and ground state.", "Learned potentials relaxed some other structures of this formula and put them higher, and DFT didn't calculate them, so one may still be lower."]}, "run_times": {"this_property": ["The learned potential PET-MAD, relaxations and nudged elastic bands for an interstitial's hops, then single points of the smaller cell in PET-OMat (65 atoms, at least 11 paths, minima and saddles relaxed again with 321 atoms): 8.6 min on 16 vCPUs (AMD EPYC).", "The learned potential PET-MAD, finite-difference Hessian to precondition DFT's steps, 7 runs (65 atoms): 35 to 53 s each on 4 vCPUs (Intel Xeon), summing to 4.7 min.", "r²SCAN single point, 7 runs (65 atoms, 1 k-point, charged cell): 33 to 45 s each on 4 vCPUs (AMD EPYC), summing to 4.7 min.", "Together these used 2.9 vCPU-hours."]}}